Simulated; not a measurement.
{"formula": "MgIn2Se4", "space_group": "Fd-3m", "property": "band gap under pressure", "method": {"name": "r²SCAN+rVV10, from cells of slightly less and more volume with the shape and atoms relaxed, at 0 K", "program": "dft", "known_error": "In our tests of r²SCAN on nine mostly stiff crystals without moments, the gap's dE/d ln V was on average 1.0 eV from the measured one and its dE/dP 7 meV per GPa, though a soft crystal's error per GPa can be many times that."}, "notes": ["The remaining notes are on the crystal's structure and ground state.", "The gap in r²SCAN+rVV10 is typically 20 to 30% too narrow, by our tests."], "caution": "Some of these results are doubtful; see the notes after them.", "structure": {"origin_choice": 2, "cell": {"a": 11.287}, "sites": [["Mg", "8a", 0.125, 0.125, 0.125], ["In", "16d", 0.5, 0.5, 0.5], ["Se", "32e", 0.257, 0.257, 0.257]], "relaxed_in": "r²SCAN+rVV10", "starting_structure": "a calculated one from the Alexandria database"}, "values": {"gap_slope_with_pressure_meV_per_GPa": null, "gap_slope_with_log_volume_eV": null, "least_direct_gap_slope_with_log_volume_eV": null, "hydrostatic_bulk_modulus_GPa": 61.3}, "ground_state": {"method": "r²SCAN+rVV10", "program": "dft", "energy_above_hull_meV_per_atom": 10, "band_gap_eV": 1.51, "magnetic_order": "none"}, "notes_on_the_results": {"notes": ["With 2% less and more volume (steps of 0.02 in ln V), and the shape and atoms relaxed, the pressure changes by +1.28 and −1.17 GPa, which is a bulk modulus of 61.3 GPa.", "The r²SCAN+rVV10 gap changes by −3 meV when squeezed and by −113 meV when stretched. Those make no single slope. The squeezed side alone gives a dE/d ln V of 0.17 eV and the stretched side −5.65, and neither counts as a result.", "The least direct gap changes by −3 meV when squeezed and by −113 meV when stretched. Those make no single slope. The squeezed side alone gives a dE/d ln V of 0.17 eV and the stretched side −5.65, and neither counts as a result.", "The remaining notes are on the crystal's structure and ground state.", "The crystal lies 10 meV per atom above another structure of this formula, one from the Materials Project in space group P-1."]}, "run_times": {"this_property": ["r²SCAN+rVV10 relaxation in a fixed cell, 3 runs (14 atoms, 5×5×5 k-mesh, 3 steps): 10 to 14 s each on 16 vCPUs (Intel Xeon), summing to 38 s.", "r²SCAN+rVV10 single point with band energies, 3 runs (14 atoms, 3×3×3 k-mesh, bands at 8 k-points): 12 s each on 4 vCPUs (Intel Xeon), summing to 36 s.", "Together these used 13 vCPU-minutes."]}}